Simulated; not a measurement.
{"formula": "CsCuScS3", "space_group": "Cmcm", "property": "altermagnetism and spin splitting", "method": {"name": "r²SCAN", "program": "dft", "known_error": "Its classing of a given order agreed with a second analysis for all 137 antiferromagnets in our tests, so it is as sure as the calculated order and structure."}, "notes": ["The remaining notes are on the crystal's structure and ground state.", "r²SCAN can give a metal moments that are too large, or that the real one lacks, and can choose the wrong order."], "caution": "The crystal's structure or ground state is in some doubt; see the notes after the results.", "structure": {"cell": {"a": 3.809, "b": 15.226, "c": 10.112}, "sites": [["Cs", "4c", 0, 0.2611, 0.25], ["Cu", "4c", 0, 0.5419, 0.25], ["Sc", "4a", 0, 0, 0], ["S", "4c", 0, 0.9583, 0.25], ["S", "8f", 0, 0.3894, 0.5512]], "relaxed_in": "r²SCAN", "starting_structure": "a calculated one, made by putting other elements into a structure from the Materials Project or the Crystallography Open Database and relaxing it with the learned potential PET-OMat"}, "values": {"is_altermagnet": false, "largest_spin_moment_within_a_sphere_μB": 0.28}, "ground_state": {"method": "r²SCAN", "program": "dft", "energy_above_hull_meV_per_atom": 22, "magnetic_order": "antiferromagnetic", "kind_of_order_is_decided_in_this_method": false}, "notes_on_the_results": {"notes": ["In the calculated order, spins are parallel out to 7.62 Å, and opposed in all of the Cu–Cu pairs at 7.85 Å and in all at 8.33 Å. The real crystal's pattern can be another.", "It isn't an altermagnet, since a translation takes one spin's atoms to the other's, which makes the two spins' bands the same at every k-point. None of the orders that were searched is one.", "The remaining notes are on the crystal's structure and ground state.", "The magnetic order is undecided, since the lowest states are too close to rank with confidence."]}}